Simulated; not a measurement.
{"formula": "HfS2", "space_group": "P6_3/mmc", "property": "point defect", "of": {"defect": "Sc on Hf's site"}, "method": {"name": "HSE06 supercell at one k-point, with the atoms held where r²SCAN+rVV10 left them after a search in PBEsol, and corrected for its size", "program": "VASP 6.6.1, with our DFT code for the band gap and the permittivities, and pydefect 0.10.1 for the correction", "known_error": "Only two deep acceptors' levels were checked, which were 0.06 and 0.13 eV deeper than measured; it binds localised holes less deeply than our study in r²SCAN, by up to 2 eV in the widest gaps."}, "notes": ["Charges from +1 to −1 were calculated, in a supercell of 54 atoms whose images lie 10.9 Å apart. There, at one mean-value k-point, away from Γ, VASP relaxed nine defect structures with PBEsol, and then, with r²SCAN+rVV10, the best at each charge that the defect held. A relaxation stops, often at its first step in the second functional, once it is predicted to gain under 4 meV more in the first or 8 meV in the second, and that gain is counted. One that runs out of steps may have up to 50 meV left. The size correction (after Kumagai and Oba) uses a static permittivity of 4 to 32 by axis.", "Where Sc has a partly filled d or f shell, its levels are less sure, since its structures and spins come from semilocal functionals, and a hybrid too can misplace such a shell.", "Only the nearest neighbours are listed, so longer bonds may be left out.", "The remaining notes are on the crystal's structure and ground state.", "The gap in r²SCAN+rVV10 is typically 20 to 30% too narrow, by our tests."], "caution": "Some of these results are doubtful; see the notes after them.", "values": {"host_band_gap_eV": 1.88, "stable_charges": [0, -1], "further_charges_may_be_stable": true, "transition_levels": [{"charges": "0/-1", "above_valence_band_eV": 0.06, "below_conduction_band_eV": 1.82}]}, "structure": {"cell": {"a": 3.63, "c": 12.9}, "sites": [["Hf", "2a", 0, 0, 0], ["S", "4f", "1/3", "2/3", 0.1114]], "relaxed_in": "r²SCAN+rVV10", "starting_structure": "a calculated one from the Alexandria database"}, "ground_state": {"method": "r²SCAN+rVV10", "program": "our DFT code", "energy_above_hull_meV_per_atom": 26, "magnetic_order": "none"}, "notes_on_the_results": {"notes": ["VASP then ran HSE06 on four of the defect's structures and on the perfect cell, with the atoms held. Those are the states that were stable in r²SCAN or might become so, with any other spin that lay lowest in PBEsol but that neither of the two could hold, and the hybrid hasn't tested any other charge. The valence-band top is the perfect cell's highest level, moved by r²SCAN's step from its k-point to the true top, and the gap of 1.9 eV is HSE06's by our DFT code. These values leave out spin–orbit coupling, which narrows the ground state's gap by 0.03 eV.", "As the Fermi level rises through the gap, the defect's charge goes from 0 to −1. (0/−1) lies 0.06 eV above the valence-band top and 1.82 eV below the conduction-band bottom. No positive state was found to be stable in the gap (but no starting structure put a second hole into the first one's distortion).", "Counting from the valence-band top, the study from r²SCAN+rVV10's energies, in the same gap, has (0/−1) at 0.21 eV. That study's energy at a charge of 0 isn't plain r²SCAN's, whose self-interaction tends to spread a carrier. The trapped hole's energy is taken from its orbital, as calculated in the same structure without that carrier.", "At a charge of −1, it has 6 S at 2.57 Å, where Hf had 6 S at 2.54 Å. At a charge of 0, with one unpaired electron and 36% of the atoms' spin on two S, it has 6 S at 2.52 to 2.56 Å, where Hf had 6 S at 2.54 Å.", "These further numbers aren't settled. Another state at a charge of 0 isn't counted, since a carrier has a wide orbital, which in so small a cell gains too much by exchange with itself. If it is counted, then by HSE06's own states, at +1, 0 and −1, (0/−1) lies 0.09 eV above the valence-band top. The energy of so spread a hole depends on the cell. At its one k-point, the perfect crystal's highest filled level lies 0.26 eV below the valence-band top, and the hole gains up to 0.10 eV by exchange with itself.", "The remaining notes are on the crystal's structure and ground state.", "The crystal lies 26 meV per atom above another structure of this formula, in space group P-3m1."]}, "run_times": {"this_property": ["Our DFT code, r²SCAN single point, 2 runs (6 atoms): 3 s (98 k-points) and 3 s (300 k-points) on 4 vCPUs (AMD EPYC).", "Our DFT code, r²SCAN single point with band energies, 3 runs (6 atoms): from 4 s (98 k-points, bands at 35 k-points) to 8 s (192 k-points, bands at 4 k-points) on 4 vCPUs (AMD EPYC), summing to 17 s.", "Our DFT code, HSE06 single point with band energies (6 atoms, 192 k-points, bands at 1 k-point): 39 s on 16 vCPUs (AMD EPYC).", "Our DFT code, r²SCAN DFPT Γ-point phonons, permittivity and Born charges with their ground state (6 atoms, 192 k-points, 576-point k-mesh for the density and further k-points of its own for the field's response): 39 s on 16 vCPUs (AMD EPYC).", "pydefect, finite-size charge corrections, 16 runs: 2 to 3 s each on 4 vCPUs, summing to 41 s.", "Its runs, timed or not, include those on the perfect crystal, and the semilocal search for the defect's structures."]}}